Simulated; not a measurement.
{"formula": "ZnInGaO4", "crystal": "ordered InGaZnO4", "space_group": "R3m", "property": "how much a point defect lowers the lattice thermal conductivity", "of": {"defect": "Li on Ga's site", "site": "3a (0, 0, 0.4313)", "charge": -2, "unpaired_electrons": 0, "guest's_distance_from_that_site_in_r²SCAN_Å": 0.02, "masses_amu": {"Li": 6.9, "Ga": 69.7}, "1e20_per_cm3_as_percent_of_the_atoms": 0.12}, "series": ["Defects on Ga's site in ordered InGaZnO4, at a charge of −2, as scatterers of heat", "Li on Ga's site in ordered InGaZnO4, at each charge, as a scatterer of heat", "Li on Ga's site in different crystals, at a charge of −2, as a scatterer of heat"], "method": {"programs": "VASP 6.6.1 for the forces, phono3py 4.13 for three-phonon scattering and the Boltzmann equation, FourPhonon 1.3 for four-phonon scattering, and our own scripts for the sum over the three lowest branches, isotope scattering (by Tamura's formula), relaxations, force constants and T-matrix", "steps": ["The defect's spin and starting structure were taken from a separate search of ours in VASP, among several structures. By that search's energies in r²SCAN, set against HSE06's band edges, this is its stable charge for Fermi levels from 1.79 to 3.03 eV above the valence-band top, in a gap of 3.03 eV.", "It was relaxed in r²SCAN in supercells of 63 and 175 sites, and from r²SCAN's structure in HSE06 and in PBEsol in 63, each at that method's own lattice constants, in a uniform background charge. Its distances and stretching constants are given for the large supercell in r²SCAN, and for the small one in the other two.", "In each of those, force constants were calculated for the guest and its first neighbours, and for any far-moved or spin-bearing atoms and their neighbours, by moves of ±0.02 Å, with symmetry used for equivalent atoms. In r²SCAN's small supercell that was done for the nearest 15 atoms, out to about the second neighbours, and every method takes the outer ones' part from there. HSE06 and PBEsol take the change from the small supercell to the large one from r²SCAN. Further out, to about 9 Å, the change in the force constants comes from the defect's strain and the pure crystal's third-order constants.", "Each phonon's rate of scattering is the T-matrix's, which holds to all orders for one defect in an endless crystal (after Mingo and others, 2010). It's averaged over the defect's orientations, multiplied by the concentration, and added to the phonon's other rates. A rate that is given for a frequency is a weighted mean over the phonons within about 12% of it, each scaled to it as the fourth power (or within about 20% and as the square, for the pure crystal's). So near a sharp resonance it can be far from the rate at that very frequency. Mass and bonds interfere, so their separate parts don't add up to the whole. A resonance here is a frequency at which one scattering channel's phase shift rises through an odd multiple of π/2, where that channel scatters as strongly as it can. It may be sharp or very broad, and is counted only if the shift goes on by at least 0.1π before it falls back. The shifts are found with the crystal's spectrum smoothed over about 0.2% of its highest frequency, so a resonance that needs a sharper feature of that spectrum, such as a flat band's edge, isn't counted. In 200 tests on coarser grids of frequencies and wavevectors, 96% gave the same result within 3%. In the others the lowest resonance moved by up to 60%, or was found on only one grid.", "The pure crystal was relaxed in each method, at 0 K and with no thermal expansion. HSE06's was relaxed in r²SCAN with the hybrid's change in the forces and stress added, as found in a supercell of 63 atoms.", "Its harmonic force constants come from moving each atom by ±0.02 Å, in r²SCAN in a supercell of 224 atoms. HSE06's and PBEsol's are those, plus the method's own difference from r²SCAN in 63 atoms. Each supercell has one k-point, away from Γ, and a cutoff of 420 eV. The dipoles' long-range part has VASP's Born charges in PBEsol, and the electronic permittivity in r²SCAN from our DFT code. It's multiplied by 1.07 in HSE06 and 0.89 in PBEsol, as fitted to their distant force constants.", "Its third- and fourth-order constants were fitted to the forces in small, randomly shaken supercells, in r²SCAN and in PBEsol. HSE06 has no fit of its own. It takes r²SCAN's, with the third order multiplied by 0.97, the ratio of the two methods' cubic forces in one shaken supercell.", "The conductivity is the lattice's alone, with three-phonon, four-phonon and natural isotope scattering, and is a mean over directions unless one is named. Relaxation times were summed over a mesh of 4,761 wavevectors, except in the three lowest branches, which our own script summed over 6,000 distinct ones that crowd towards Γ. There the three- and four-phonon rates are interpolated, with the three-phonon ones near Γ calculated on meshes two and four times as fine. For longer waves than were calculated, both are taken to fall as the square of the frequency. What the full solution of the Boltzmann equation adds to the relaxation times' result was taken from a mesh of 729 wavevectors, and the tunnelling between branches was added."], "known_error": "This method missed our pass mark against measurements at 300 K. For 11 impurities that give few free carriers, r²SCAN's added thermal resistivity is typically off by a factor of 1.6, either way, where the mark was 1.5. The worst three are off by 2.5 to 3, and the conductivity itself typically by 22%. Of 21 pairs of their samples that differ clearly, 15 are in the right order. A twelfth impurity gave no result. No oxide is in that check. It's much worse for dopants that give free carriers. For five in Si, 3C-SiC and GaN, the measured added resistivity is typically four times r²SCAN's, and can be far more, probably because the carriers' own scattering is left out. So these values aren't those of a crystal with that many free carriers. The change in the force constants is cut off beyond the nearest atoms, in every method alike. Against r²SCAN's own forces for a frozen sound wave, on ten dopants, that put the bonds' part of the scattering off by about 10% in the middle of the acoustic band, and by a typical factor of 1.5 (2.7 at worst) at the lowest frequencies tested, either way. Against published calculations of 12 defects, r²SCAN's added resistivity is within 40% for nine. For three shallow dopants it's about two to four times smaller than theirs, which we haven't explained."}, "results": {"r²SCAN": {"mean_conductivity_at_300_K_without_free_carriers_W_per_m_K": {"pure": 24.6, "1e17 per cm³": 24.6, "1e18 per cm³": 24.6, "1e19 per cm³": 24.1, "1e20 per cm³": 21.1, "1e21 per cm³": 12.7}, "defects_per_cm3_that_lower_it_by": {"a tenth": 6.1e+19, "half": "over 1e21"}, "with_1e20_defects_per_cm3": {"fall_at_300_K_percent": 14, "added_thermal_resistivity_at_300_K_m_K_per_kW": 6.9, "conductivity_at_300_K_with_part_of_the_scattering_W_per_m_K": {"the change of mass alone": 23.8, "the change of the bonds alone": 20.2}, "other_conductivities_W_per_m_K": {"across c, at 300 K": {"pure": 27.8, "with_defects": 23.7}, "along c, at 300 K": {"pure": 18.2, "with_defects": 15.7}, "at 200 K": {"pure": 43.5, "with_defects": 34.1}, "at 400 K": {"pure": 17.2, "with_defects": 15.3}, "at 600 K": {"pure": 10.6, "with_defects": 9.86}, "with boundaries that limit free paths to 20 nm, at 300 K": {"pure": 5.76, "with_defects": 5.08}, "with boundaries that limit free paths to 100 nm, at 300 K": {"pure": 10.4, "with_defects": 8.74}, "with boundaries that limit free paths to 1000 nm, at 300 K": {"pure": 17.0, "with_defects": 14.0}}, "below_which_half_of_the_heat_is_carried_by_relaxation_times_at_300_K": {"frequency_THz": {"pure": 1.7}, "free_path_nm": {"pure": 180}}, "mean_scattering_rates_of_phonons_at_300_K_per_ns": {"0.5 THz": {"by_the_defects": 0.042, "by_their_mass_alone": 0.0047, "by_their_bonds_alone": 0.038, "in_the_pure_crystal": 1.8}, "1 THz": {"by_the_defects": 0.71, "by_their_mass_alone": 0.072, "by_their_bonds_alone": 0.68, "in_the_pure_crystal": 8.0}, "1.5 THz": {"by_the_defects": 4.3, "by_their_mass_alone": 0.39, "by_their_bonds_alone": 4.9, "in_the_pure_crystal": 21}, "2 THz": {"by_the_defects": 28, "by_their_mass_alone": 0.91, "by_their_bonds_alone": 63, "in_the_pure_crystal": 37}, "3 THz": {"by_the_defects": 36, "by_their_mass_alone": 1.5, "by_their_bonds_alone": 50, "in_the_pure_crystal": 130}, "4 THz": {"by_the_defects": 41, "by_their_mass_alone": 3.8, "by_their_bonds_alone": 65, "in_the_pure_crystal": 170}}}, "lowest_resonance": {"frequency_THz": 2.2}, "the_guest's_neighbours": [{"to": "3 O", "distance_Å": 2.01, "stretching_constant_eV_per_Å2": 1.0}, {"to": "1 O", "distance_Å": 2.03, "stretching_constant_eV_per_Å2": 0.7}, {"to": "1 O", "distance_Å": 2.19, "stretching_constant_eV_per_Å2": -0.4}], "Ga's_neighbours_in_the_pure_crystal": [{"to": "3 O", "distance_Å": 1.92, "stretching_constant_eV_per_Å2": 7.7}, {"to": "1 O", "distance_Å": 1.95, "stretching_constant_eV_per_Å2": 5.6}, {"to": "1 O", "distance_Å": 1.97, "stretching_constant_eV_per_Å2": 5.3}], "principal_stiffnesses_against_moving_that_atom_alone_eV_per_Å2": {"Li": [2.8, 4.8, 4.8], "Ga in the pure crystal": [17.6, 20.7, 20.7]}}, "HSE06": {"mean_conductivity_at_300_K_without_free_carriers_W_per_m_K": {"pure": 25.5, "1e17 per cm³": 25.5, "1e18 per cm³": 25.4, "1e19 per cm³": 24.9, "1e20 per cm³": 21.8, "1e21 per cm³": 13.2}, "defects_per_cm3_that_lower_it_by": {"a tenth": 6e+19, "half": "over 1e21"}, "with_1e20_defects_per_cm3": {"fall_at_300_K_percent": 15, "added_thermal_resistivity_at_300_K_m_K_per_kW": 6.7, "conductivity_at_300_K_with_part_of_the_scattering_W_per_m_K": {"the change of mass alone": 24.7, "the change of the bonds alone": 20.5}, "other_conductivities_W_per_m_K": {"across c, at 300 K": {"pure": 28.7, "with_defects": 24.5}, "along c, at 300 K": {"pure": 19.1, "with_defects": 16.4}, "at 200 K": {"pure": 44.8, "with_defects": 35.0}, "at 400 K": {"pure": 17.8, "with_defects": 15.8}, "at 600 K": {"pure": 11.0, "with_defects": 10.2}, "with boundaries that limit free paths to 20 nm, at 300 K": {"pure": 5.88, "with_defects": 5.17}, "with boundaries that limit free paths to 100 nm, at 300 K": {"pure": 10.7, "with_defects": 8.94}, "with boundaries that limit free paths to 1000 nm, at 300 K": {"pure": 17.4, "with_defects": 14.3}}, "below_which_half_of_the_heat_is_carried_by_relaxation_times_at_300_K": {"frequency_THz": {"pure": 1.7}, "free_path_nm": {"pure": 180}}, "mean_scattering_rates_of_phonons_at_300_K_per_ns": {"0.5 THz": {"by_the_defects": 0.042, "by_their_mass_alone": 0.0044, "by_their_bonds_alone": 0.038, "in_the_pure_crystal": 1.7}, "1 THz": {"by_the_defects": 0.71, "by_their_mass_alone": 0.067, "by_their_bonds_alone": 0.69, "in_the_pure_crystal": 8.2}, "1.5 THz": {"by_the_defects": 4.1, "by_their_mass_alone": 0.36, "by_their_bonds_alone": 5.1, "in_the_pure_crystal": 20}, "2 THz": {"by_the_defects": 22, "by_their_mass_alone": 0.85, "by_their_bonds_alone": 64, "in_the_pure_crystal": 35}, "3 THz": {"by_the_defects": 42, "by_their_mass_alone": 1.2, "by_their_bonds_alone": 52, "in_the_pure_crystal": 120}, "4 THz": {"by_the_defects": 43, "by_their_mass_alone": 3.8, "by_their_bonds_alone": 64, "in_the_pure_crystal": 170}}}, "lowest_resonance": {"frequency_THz": 2.4}, "the_guest's_neighbours": [{"to": "3 O", "distance_Å": 2.01, "stretching_constant_eV_per_Å2": 0.7}, {"to": "1 O", "distance_Å": 2.04, "stretching_constant_eV_per_Å2": 0.4}, {"to": "1 O", "distance_Å": 2.18, "stretching_constant_eV_per_Å2": -0.6}], "Ga's_neighbours_in_the_pure_crystal": [{"to": "3 O", "distance_Å": 1.91, "stretching_constant_eV_per_Å2": 7.0}, {"to": "2 O", "distance_Å": 1.96, "stretching_constant_eV_per_Å2": 4.8}], "principal_stiffnesses_against_moving_that_atom_alone_eV_per_Å2": {"Li": [2.6, 4.4, 4.4], "Ga in the pure crystal": [17.0, 20.2, 20.2]}}, "PBEsol": {"mean_conductivity_at_300_K_without_free_carriers_W_per_m_K": {"pure": 23.3, "1e17 per cm³": 23.3, "1e18 per cm³": 23.3, "1e19 per cm³": 22.9, "1e20 per cm³": 20.2, "1e21 per cm³": 12.4}, "defects_per_cm3_that_lower_it_by": {"a tenth": 6.6e+19, "half": "over 1e21"}, "with_1e20_defects_per_cm3": {"fall_at_300_K_percent": 14, "added_thermal_resistivity_at_300_K_m_K_per_kW": 6.7, "conductivity_at_300_K_with_part_of_the_scattering_W_per_m_K": {"the change of mass alone": 22.6, "the change of the bonds alone": 19.4}, "other_conductivities_W_per_m_K": {"across c, at 300 K": {"pure": 26.2, "with_defects": 22.6}, "along c, at 300 K": {"pure": 17.5, "with_defects": 15.2}, "at 200 K": {"pure": 41.0, "with_defects": 32.7}, "at 400 K": {"pure": 16.3, "with_defects": 14.6}, "at 600 K": {"pure": 10.2, "with_defects": 9.51}, "with boundaries that limit free paths to 20 nm, at 300 K": {"pure": 5.48, "with_defects": 4.86}, "with boundaries that limit free paths to 100 nm, at 300 K": {"pure": 9.81, "with_defects": 8.35}, "with boundaries that limit free paths to 1000 nm, at 300 K": {"pure": 16.0, "with_defects": 13.4}}, "below_which_half_of_the_heat_is_carried_by_relaxation_times_at_300_K": {"frequency_THz": {"pure": 1.6}, "free_path_nm": {"pure": 190}}, "mean_scattering_rates_of_phonons_at_300_K_per_ns": {"0.5 THz": {"by_the_defects": 0.043, "by_their_mass_alone": 0.0051, "by_their_bonds_alone": 0.038, "in_the_pure_crystal": 1.9}, "1 THz": {"by_the_defects": 0.71, "by_their_mass_alone": 0.078, "by_their_bonds_alone": 0.67, "in_the_pure_crystal": 8.4}, "1.5 THz": {"by_the_defects": 4.3, "by_their_mass_alone": 0.41, "by_their_bonds_alone": 4.8, "in_the_pure_crystal": 22}, "2 THz": {"by_the_defects": 35, "by_their_mass_alone": 0.95, "by_their_bonds_alone": 63, "in_the_pure_crystal": 40}, "3 THz": {"by_the_defects": 23, "by_their_mass_alone": 1.9, "by_their_bonds_alone": 43, "in_the_pure_crystal": 120}, "4 THz": {"by_the_defects": 46, "by_their_mass_alone": 5.6, "by_their_bonds_alone": 65, "in_the_pure_crystal": 190}}}, "lowest_resonance": {"frequency_THz": 2.2}, "the_guest's_neighbours": [{"to": "3 O", "distance_Å": 2.0, "stretching_constant_eV_per_Å2": 1.0}, {"to": "1 O", "distance_Å": 2.03, "stretching_constant_eV_per_Å2": 0.7}, {"to": "1 O", "distance_Å": 2.17, "stretching_constant_eV_per_Å2": -0.3}], "Ga's_neighbours_in_the_pure_crystal": [{"to": "3 O", "distance_Å": 1.91, "stretching_constant_eV_per_Å2": 6.9}, {"to": "1 O", "distance_Å": 1.96, "stretching_constant_eV_per_Å2": 5.1}, {"to": "1 O", "distance_Å": 1.97, "stretching_constant_eV_per_Å2": 4.8}], "principal_stiffnesses_against_moving_that_atom_alone_eV_per_Å2": {"Li": [2.6, 4.4, 4.5], "Ga in the pure crystal": [16.3, 19.0, 19.0]}}}, "agreement": "At 300 K, 1e20 of these defects per cm³ lower the mean conductivity by 14% in r²SCAN, 15% in HSE06 and 14% in PBEsol. So the methods agree closely on the added resistivity, whose largest value is 1.03 times the smallest. Beside that of the Ga that it replaces, the guest's mean stiffness is 79% lower in r²SCAN, 80% lower in HSE06 and 79% lower in PBEsol. In every method the change of the bonds alone scatters more than that of mass. The lowest resonance is at 2.2 THz in r²SCAN, 2.4 THz in HSE06 and 2.2 THz in PBEsol.", "structure": {"host": {"cell_in_Å": {"r²SCAN": {"a": 3.317, "c": 25.809}, "HSE06": {"a": 3.313, "c": 25.837}, "PBEsol": {"a": 3.317, "c": 25.791}}, "sites_in_r²SCAN": [["Zn", "3a", 0.0, 0.0, -0.0004], ["In", "3a", 0.0, 0.0, 0.2153], ["Ga", "3a", 0.0, 0.0, 0.4313], ["O", "3a", 0.0, 0.0, 0.0973], ["O", "3a", 0.0, 0.0, 0.3548], ["O", "3a", 0.0, 0.0, 0.507], ["O", "3a", 0.0, 0.0, 0.9232]], "starting_structure": "a calculated one from the Materials Project"}, "the_guest's_place_in_r²SCAN_as_fractions_of_the_cell": [0.0, 0.0, 0.431], "nearby_atoms_in_r²SCAN_in_Å_from_the_guest_with_x_along_a_and_y_in_the_plane_of_a_and_b": [["Li", 0.0, 0.0, 0.0], ["O", -1.74, 1.0, -0.06], ["O", 0.0, -2.01, -0.06], ["O", 1.74, 1.0, -0.06], ["O", 0.0, 0.0, 2.03], ["O", 0.0, 0.0, -2.19], ["Zn", -1.64, 0.95, -2.42], ["Zn", 0.0, -1.9, -2.42], ["Zn", 1.64, 0.95, -2.42], ["Ga", 1.63, -2.86, 0.0], ["Ga", 1.66, 2.85, 0.0], ["Ga", -1.66, 2.85, 0.0], ["Ga", 3.3, 0.02, 0.0], ["Ga", -3.3, 0.02, 0.0], ["Ga", -1.63, -2.86, 0.0]]}, "notes": {"on all the methods": ["These values are for this defect alone, spread at random, with no clusters or precipitates. The higher concentrations may be far more than the crystal can dissolve.", "A charged defect comes with free carriers or with other defects that balance its charge, and their own scattering is left out, as is any heat that carriers conduct. For a shallow dopant, the free carriers can scatter more than the dopant does.", "The charge's pull on the ions is included only within the supercell. In 16 tests in r²SCAN, carrying it on to 11 Å by Coulomb's law typically raised the added resistivity by about 10% (from −4 to +21%), so it's probably a little low here, unless other charges screen that pull. The rates at the lowest frequencies typically rose by half, and at most nearly threefold, while some others fell. In 56 more tests it moved the lowest resonance by over 10% in about a tenth, and at most by a factor of two.", "In r²SCAN the defect has less symmetry in the small supercell than in the large one. So where HSE06 and PBEsol split neighbours or stiffnesses that are alike in r²SCAN, that's probably their small supercell's doing.", "Spin–orbit coupling is left out.", "In r²SCAN, the added resistivity at 1e20 per cm³ changes by 0.19% without the finest mesh of wavevectors, by relaxation times, and by 7.7% if the second neighbours' own force constants come from the strain alone.", "The real material's atoms are disordered, which scatters phonons strongly. This ordered model conducts much better, so a defect lowers its conductivity by a larger share.", "The pure crystal's own force constants and scattering rates were calculated once beforehand, in 1,491 core-hours, which the runs below leave out.", "VASP prints its BRMIX warning once in a charged cell's first, rough run, since that starts from neutral atoms' density. That one is harmless."]}, "run_times": ["r²SCAN relaxation in VASP (63 atoms): 986 s on 16 vCPUs (AMD EPYC).", "r²SCAN force constants in VASP, 2 runs (63 atoms): 3,042 to 4,383 s each on 16 vCPUs (AMD EPYC).", "the change in the force constants, and the supercell's stability, 4 runs: 2 s each on 4 vCPUs (AMD EPYC, Intel Xeon).", "r²SCAN relaxation in VASP (175 atoms): 1,703 s on 32 vCPUs (AMD EPYC).", "r²SCAN force constants in VASP, 4 runs (175 atoms): 2,689 to 3,947 s each on 32 vCPUs (AMD EPYC, Intel Xeon).", "the T-matrix, and the Boltzmann equation in phono3py, 3 runs: 243 to 271 s each on 16 vCPUs (AMD EPYC, Intel Xeon).", "the scattering's phase shifts, for any resonances, 3 runs: 58 to 72 s each on 16 vCPUs (AMD EPYC, Intel Xeon).", "HSE06 relaxation in VASP (63 atoms): 1,323 s on 16 vCPUs (AMD EPYC).", "HSE06 force constants in VASP, 5 runs (63 atoms): 1,841 to 2,711 s each on 16 vCPUs (AMD EPYC, Intel Xeon).", "PBEsol relaxation in VASP (63 atoms): 264 s on 16 vCPUs (AMD EPYC).", "PBEsol force constants in VASP (63 atoms): 1,615 s on 16 vCPUs (AMD EPYC)."]}